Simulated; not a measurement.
{"formula": "AgGa6Al3", "space_group": "Cmc2_1", "property": "electric field gradients and quadrupole couplings", "method": {"name": "r²SCAN", "program": "dft", "known_error": "In our tests on 74 crystals, 83 quadrupole couplings of various elements lay typically 10% from the measured ones, and within 25% four times in five, though small ones can be far off."}, "notes": ["The gradients are for atoms at rest. Vzz is the tensor's principal value of largest size. A coupling is the size of eQVzz/h, for the isotope's tabulated quadrupole moment Q (Stone, IAEA, INDC(NDS)-0833, 2021). A site's number counts its element's sites in the structure's order."], "caution": "Some of these results are doubtful; see the notes after them.", "structure": {"cell": {"a": 8.355, "b": 14.692, "c": 6.135}, "sites": [["Ag", "4a", 0, 0.1738, 0], ["Ga", "4a", 0, 0.0326, 0.3037], ["Ga", "4a", 0, 0.2379, 0.3934], ["Ga", "8b", 0.1765, 0.4786, 0.8391], ["Ga", "8b", 0.203, 0.2934, 0.7883], ["Al", "4a", 0, 0.3984, 0.5362], ["Al", "8b", 0.1673, 0.1165, 0.6517]], "relaxed_in": "r²SCAN", "starting_structure": "a calculated one from the Alexandria database"}, "values": {"sites": {"Ag": {"Vzz_1e21_V_per_m2": -4.09, "asymmetry": 0.14}, "Ga1": {"Vzz_1e21_V_per_m2": 3.62, "asymmetry": 0.28, "isotope": "69Ga", "quadrupole_coupling_size_MHz": 15.0, "highest_NQR_line_MHz": 7.58}, "Ga2": {"Vzz_1e21_V_per_m2": -4.17, "asymmetry": 0.91, "isotope": "69Ga", "quadrupole_coupling_size_MHz": 17.3, "highest_NQR_line_MHz": 9.76}, "Ga3": {"Vzz_1e21_V_per_m2": 3.48, "asymmetry": 0.91, "isotope": "69Ga", "quadrupole_coupling_size_MHz": 14.4, "highest_NQR_line_MHz": 8.13}, "Ga4": {"Vzz_1e21_V_per_m2": 4.57, "asymmetry": 0.43, "isotope": "69Ga", "quadrupole_coupling_size_MHz": 18.9, "highest_NQR_line_MHz": 9.74}, "Al1": {"Vzz_1e21_V_per_m2": -1.9, "asymmetry": 0.06, "Vzz_axis": "towards a neighbouring Ga", "isotope": "27Al", "quadrupole_coupling_size_MHz": 6.72, "highest_NQR_line_MHz": 2.02}, "Al2": {"Vzz_1e21_V_per_m2": 1.47, "asymmetry": 0.43, "Vzz_axis": "at 79° to its shortest bond (to Ga)", "isotope": "27Al", "quadrupole_coupling_size_MHz": 5.23, "highest_NQR_line_MHz": 1.52}}}, "ground_state": {"method": "r²SCAN", "program": "dft", "energy_above_hull_meV_per_atom": 120, "magnetic_order": "none"}, "notes_on_the_results": {"notes": ["By Löwdin's projections, Al1's p orbital along the axis of Vzz holds 0.74 electrons, and the two across it 0.65 each on average; Al2's p orbital along the axis of Vzz holds 0.60 electrons, and the two across it 0.69 each on average. These counts move charge from anions to cations, so they compare only between sites with like neighbours, and to about 0.03 electron. In our tests an imbalance of under 0.2 electron followed the gradient poorly.", "At Ag, Ga1, Ga2, Ga3 and Ga4, a coarser mesh of k-points may change the gradient by up to a quarter, or by 0.04 × 10²¹ V/m² where it is small.", "Where the asymmetry is near 1, Vzz's sign and axis say little."]}, "run_times": {"this_property": ["r²SCAN single point with electric field gradients, 2 runs (20 atoms): 28 s (252 k-points) and 57 s (576 k-points) on 16 vCPUs (Intel Xeon).", "r²SCAN single point (20 atoms, 252 k-points): 48 s on 16 vCPUs (Intel Xeon).", "Together these used 35 vCPU-minutes."]}}